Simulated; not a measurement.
{"formula": "YCr2Si2C", "space_group": "P4/mmm", "property": "electric field gradients and quadrupole couplings", "method": {"name": "r²SCAN", "program": "dft", "known_error": "In our tests on 74 crystals, none a known magnet or with a U, 83 quadrupole couplings lay typically 10% from the measured ones, but small ones can be far off, and in four salts with nearly degenerate d orbitals Fe's Mössbauer splittings were mostly 1.6 to 3 times too large."}, "notes": ["The gradients are for atoms at rest. Vzz is the tensor's principal value of largest size. A coupling is the size of eQVzz/h, for the isotope's tabulated quadrupole moment Q (Stone, IAEA, INDC(NDS)-0833, 2021).", "The gradients are those of the magnetic state, whose order, uneven filling of the orbitals or slight distortion can give a site a gradient or an asymmetry that the structure's symmetry forbids. Where it makes a site's atoms differ, the largest is given. An NQR line leaves out the hyperfine field of that order, which would split it.", "The remaining notes are on the crystal's structure and ground state.", "r²SCAN puts the magnetic metals Cr, Fe and Co too low in energy beside many of their compounds, so one that has been made can seem unstable, most of all where that element is among its competing phases.", "r²SCAN can give a metal moments that are too large, or that the real one lacks, and can choose the wrong order."], "caution": "Some of these results are doubtful; see the notes after them.", "structure": {"cell": {"a": 3.949, "c": 5.343}, "sites": [["Y", "1a", 0, 0, 0], ["Cr", "2e", 0, 0.5, 0.5], ["Si", "2h", 0.5, 0.5, 0.2229], ["C", "1b", 0, 0, 0.5]], "relaxed_in": "r²SCAN", "starting_structure": "a calculated one from the Materials Project"}, "values": {"sites": {"Y": {"Vzz_1e21_V_per_m2": -3.34, "asymmetry": 0.0}, "Cr": {"Vzz_1e21_V_per_m2": -5.47, "asymmetry": 0.7, "Vzz_axis": "at right angles to c (towards a neighbouring C)", "isotope": "53Cr", "quadrupole_coupling_size_MHz": 19.8, "highest_NQR_line_MHz": 10.7}, "Si": {"Vzz_1e21_V_per_m2": 1.16, "asymmetry": 0.0}, "C": {"Vzz_1e21_V_per_m2": 2.66, "asymmetry": 0.0}}}, "ground_state": {"method": "r²SCAN", "program": "dft", "energy_above_hull_meV_per_atom": 21, "magnetic_order": "antiferromagnetic"}, "notes_on_the_results": {"notes": ["By Löwdin's projections, Cr's d orbitals hold 5.22 electrons, and dxy + dx²−y² − (dxz + dyz)/2 − dz² is +0.23, with z along the axis of Vzz. These counts move charge from anions to cations, so they compare only between sites with like neighbours, and to about 0.03 electron. A positive imbalance makes Vzz more positive, but uneven p orbitals, which aren't counted, often outweigh it.", "At Y, Si and C, a coarser mesh of k-points may change the gradient by up to a quarter, or by 0.04 × 10²¹ V/m² where it is small."]}, "run_times": {"this_property": ["r²SCAN single point with electric field gradients, 2 runs (12 atoms, spin-polarised): 11 s (588 k-points) and 18 s (1,152 k-points) on 16 vCPUs (AMD EPYC).", "r²SCAN single point (12 atoms, 588 k-points, spin-polarised): 13 s on 16 vCPUs (AMD EPYC).", "Together these used 11 vCPU-minutes."]}}